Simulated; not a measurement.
{"formula": "Y4PtTe2Se", "space_group": "P2/m", "property": "relaxed structure and formation energy", "method": {"name": "r²SCAN+rVV10", "program": "dft"}, "notes": ["A learned potential took the relaxation's first steps, and DFT finished it. No distortion of lower symmetry was looked for, except any that an order of spins or orbitals brings, so the crystal may be unstable against one.", "The values with spin–orbit coupling rest on a further run, with no atom moved. All the others leave it out.", "The hull is built from a list of measured and predicted phases of these elements, in the same method. Most of those were relaxed by a learned potential and then loosely by DFT, which in a few left the potential's cell as it was.", "In our tests the cohesive energies of 22 transition metals missed by 0.4 eV per atom on average, and a compound carries its elements' errors in proportion.", "The states at the Fermi level are averaged over about 0.1 eV.", "A label such as Y1 counts that element's sites, in the structure's order.", "The formation energy is relative to hcp Y (ferromagnetic in r²SCAN+rVV10, unlike the real metal; the moments lower that metal by about 40 meV per Y atom), fcc Pt, trigonal Te and trigonal Se.", "Our list of phases has no other structure of this formula, so none was compared."], "structure": {"cell": {"a": 7.388, "b": 4.123, "c": 7.46, "beta": 108.86}, "sites": [["Y", "2m", 0.2508, 0, 0.7769], ["Y", "2n", 0.2216, 0.5, 0.2109], ["Pt", "1a", 0, 0, 0], ["Te", "1f", 0, 0.5, 0.5], ["Te", "1g", 0.5, 0, 0.5], ["Se", "1e", 0.5, 0.5, 0]], "relaxed_in": "r²SCAN+rVV10", "before_relaxation": {"source": "a calculated one from the Alexandria database", "space_group": "P2/m", "cell": {"a": 7.427, "b": 4.15, "c": 7.502, "beta": 108.66}, "sites": [["Y", "2m", 0.2516, 0, 0.7764], ["Y", "2n", 0.2232, 0.5, 0.2117], ["Pt", "1a", 0, 0, 0], ["Te", "1f", 0, 0.5, 0.5], ["Te", "1g", 0.5, 0, 0.5], ["Se", "1e", 0.5, 0.5, 0]]}}, "values": {"formation_energy_eV_per_atom": -1.645, "energy_above_hull_meV_per_atom": 27, "cohesive_energy_eV_per_atom": 5.55, "band_gap_eV": 0.0, "states_at_fermi_level_per_eV_per_atom": 0.5, "unenhanced_sommerfeld_coefficient_mJ_per_K2_per_mol_of_atoms": 1.19, "density_g_per_cm3": 6.83, "volume_Å3_per_atom": 26.88, "magnetic_order": "none", "formation_energy_with_spin_orbit_eV_per_atom": -1.641, "band_gap_with_spin_orbit_eV": 0.0, "states_at_fermi_level_with_spin_orbit_per_eV_per_atom": 0.49, "dimensions_of_bonding": 3, "is_polar": false, "nearest_neighbours_Å": {"Y–Pt": 2.78, "Y–Se": 2.9, "Y–Te": 3.08}, "neighbours": {"Y1": "1 Pt at 2.86 Å, 2 Se at 2.90 Å and 3 Te (2 at 3.08 and 1 at 3.18 Å)", "Y2": "2 Pt at 2.78 Å, 1 Se at 2.97 Å and 3 Te (1 at 3.10 and 2 at 3.20 Å)", "Pt": "6 Y (4 at 2.78 and 2 at 2.86 Å) [octahedron, angles 84 to 96°]", "Te1": "6 Y (4 at 3.08 and 2 at 3.10 Å)", "Te2": "6 Y (2 at 3.18 and 4 at 3.20 Å)", "Se": "6 Y (4 at 2.90 and 2 at 2.97 Å)"}, "shortest_distances_of_other_pairs_Å": {"Y–Y": 3.74}, "lowest_mixture_of_other_formulas": [{"formula": "Y6PtTe5", "space_group": "C2/m", "share_of_atoms": 0.6, "formation_energy_eV_per_atom": -1.583, "structure_is_from": "Alexandria"}, {"formula": "Y6PtSe5", "space_group": "C2/m", "share_of_atoms": 0.3, "formation_energy_eV_per_atom": -1.968, "structure_is_from": "Alexandria"}, {"formula": "YPt", "space_group": "Pnma", "share_of_atoms": 0.1, "formation_energy_eV_per_atom": -1.322, "structure_is_from": "the Materials Project"}], "energy_above_that_mixture_meV_per_atom": 27}, "notes_on_the_results": {"notes": ["Through its 3 Te and 2 Se, Y1 shares edges with 8 Y, and corners with 9 Y (Y–Se/Te–Y 83 to 180°). Through its 3 Te and 1 Se, Y2 shares edges with 5 Y, and corners with 10 Y (Y–Se/Te–Y 80 to 180°). That count leaves out Pt.", "No lower state came from starting with parallel or opposed spins."], "on_the_method": {"known_error": "On compounds with a large volume per atom in our tests, it missed measured formation enthalpies by 0.06 eV per atom and volumes by 1.7% on average. Its competing phases and elements may have used any of our builds. Put on one zero, their energies agreed within 0.13 meV per atom in nine of ten, but about one magnetic run in fifty ended in another state."}}, "run_times": {"relaxation_and_ground_state": ["The learned potential PET-MAD, first guess at the structure, which DFT may not use (8 atoms): 14 s on 4 vCPUs (AMD EPYC).", "r²SCAN+rVV10 single point, 2 runs (8 atoms): 12 s (144 k-points, light settings) and 23 s (48 k-points, spin-polarised) on 4 vCPUs (AMD EPYC).", "r²SCAN+rVV10 single point, 9 runs: from 8 s (8 atoms, 144 k-points, spin-polarised, light settings) to 30 s (16 atoms, 72 k-points, spin-polarised, light settings) on 16 vCPUs (AMD EPYC), summing to 2.0 min.", "r²SCAN+rVV10 relaxation (8 atoms, 168 k-points, 5 steps): 13 s on 16 vCPUs (AMD EPYC).", "r²SCAN+rVV10 single point with band energies (8 atoms, 240 k-points, bands at 299 k-points): 12 s on 16 vCPUs (AMD EPYC).", "r²SCAN+rVV10 single point with density of states (8 atoms, 105 k-points, 840-point k-mesh for the density of states): 9 s on 16 vCPUs (AMD EPYC).", "r²SCAN+rVV10+SOC single point with density of states (8 atoms, 105 k-points, 840-point k-mesh for the density of states): 38 s on 16 vCPUs (AMD EPYC).", "Together these used 54 vCPU-minutes."]}}